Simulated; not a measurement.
{"formula": "In2Rh3O8", "space_group": "C2/m", "property": "band gap", "method": {"name": "HSE06, without phonons or spin–orbit coupling", "program": "dft", "known_error": "We have no test on such magnets, and in our tests on 44 magnetic insulators of 3d metals HSE06 missed the measured gap by 0.7 eV on average."}, "notes": ["In our tests on eight semiconductors of Ru or Ir, HSE06's gaps were 0.3 eV wider than measured on average, and r²SCAN's were the nearer in six.", "HSE06 with spin–orbit coupling isn't set up here for magnets.", "Spin–orbit coupling, which is left out, may change this gap.", "An atomic sphere holds only a third to three quarters of a 4d or 5d ion's spin.", "Coordinates of k are in the reciprocal axes of the conventional cell.", "The remaining notes are on the crystal's structure and ground state.", "Without a U, r²SCAN can turn an insulating oxide or halide with moments into a metal.", "r²SCAN can give a metal moments that are too large, or that the real one lacks, and can choose the wrong order."], "caution": "Some of these results are doubtful; see the notes after them.", "structure": {"cell": {"a": 10.692, "b": 6.047, "c": 5.06, "beta": 109.23}, "sites": [["In", "4i", 0.2795, 0, 0.8452], ["Rh", "2a", 0, 0, 0], ["Rh", "4h", 0, 0.2538, 0.5], ["O", "4i", 0.1065, 0, 0.4183], ["O", "4i", 0.3935, 0, 0.575], ["O", "8j", 0.1199, 0.2233, 0.9001]], "relaxed_in": "r²SCAN", "starting_structure": "a calculated one from the Alexandria database"}, "values": {"band_gap_eV": 0.6, "gap_type": "direct", "valence_top_at": "zone-boundary point k = (0.5, 0.5, 0)", "conduction_bottom_at": "zone-boundary point k = (0.5, 0.5, 0)", "least_direct_gap_eV": 0.6, "band_gap_with_spin_orbit_eV": null, "sizes_of_the_largest_moments_within_atomic_spheres_μB": {"Rh": 0.27, "O": 0.13}}, "ground_state": {"method": "r²SCAN", "program": "dft", "energy_above_hull_meV_per_atom": 50, "band_gap_eV": 0.0, "magnetic_order": "ferromagnetic"}, "notes_on_the_results": {"notes": ["Both edges belong to the minority spin.", "The valence bands are as high at the zone-boundary point k = (1, 0, 0), to within 0.01 eV.", "HSE06 can hold up moments and open a false gap in a compound of a 4d or 5d metal that is really a metal, as many ruthenates and molybdates are.", "The structure was relaxed as a metal's, since r²SCAN leaves it no gap."]}, "run_times": {"this_property": ["HSE06 single point with band energies, 2 runs (13 atoms, 135 k-points, spin-polarised): 84 s (bands at 8 k-points) and 91 s (bands at 14 k-points) on 16 vCPUs (AMD EPYC).", "PBEsol+U single point (13 atoms, 24 k-points, spin-polarised): 7 s on 4 vCPUs (AMD EPYC).", "HSE06 single point (13 atoms, 135 k-points, spin-polarised): 65 s on 16 vCPUs (AMD EPYC).", "Together these used 64 vCPU-minutes."]}}